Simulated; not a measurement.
{"formula": "Rb2SnI5", "space_group": "Cm", "property": "electric field gradients and quadrupole couplings", "method": {"name": "r²SCAN+rVV10", "program": "dft", "known_error": "In our tests on 74 crystals, 83 quadrupole couplings of various elements lay typically 10% from the measured ones, and within 25% four times in five, though small ones can be far off."}, "notes": ["The gradients are for atoms at rest. Vzz is the tensor's principal value of largest size. A coupling is the size of eQVzz/h, for the isotope's tabulated quadrupole moment Q (Stone, IAEA, INDC(NDS)-0833, 2021). A site's number counts its element's sites in the structure's order.", "Spin–orbit coupling is left out, which can move the gradients at and beside Sn and I. In our tests it moved some heavy elements' by next to nothing, and Bi's in Bi₂Se₃ by over half."], "caution": "Some of these results are doubtful; see the notes after them.", "values": {"sites": {"Rb": {"Vzz_1e21_V_per_m2": -2.21, "asymmetry": 0.43, "isotope": "87Rb", "quadrupole_coupling_size_MHz": 7.14, "highest_NQR_line_MHz": 3.68}, "Sn": {"Vzz_1e21_V_per_m2": -4.82, "asymmetry": 0.38}, "I1": {"Vzz_1e21_V_per_m2": 60.4, "asymmetry": 0.16, "Vzz_axis": "towards a neighbouring Sn", "isotope": "127I", "quadrupole_coupling_size_MHz": 1005, "highest_NQR_line_MHz": 300}, "I2": {"Vzz_1e21_V_per_m2": 48.6, "asymmetry": 0.01, "Vzz_axis": "towards a neighbouring Sn", "isotope": "127I", "quadrupole_coupling_size_MHz": 808, "highest_NQR_line_MHz": 243}, "I3": {"Vzz_1e21_V_per_m2": 53.7, "asymmetry": 0.08, "Vzz_axis": "towards a neighbouring Sn", "isotope": "127I", "quadrupole_coupling_size_MHz": 893, "highest_NQR_line_MHz": 268}, "I4": {"Vzz_1e21_V_per_m2": 29.6, "asymmetry": 0.15, "Vzz_axis": "along b (towards a neighbouring Sn)", "isotope": "127I", "quadrupole_coupling_size_MHz": 492, "highest_NQR_line_MHz": 147}}}, "structure": {"cell": {"a": 10.38, "b": 12.604, "c": 7.226, "beta": 124.07}, "sites": [["Rb", "4b", 0, 0.2385, 0], ["Sn", "2a", 0.4157, 0, 0.4506], ["I", "2a", 0.1056, 0, 0.342], ["I", "2a", 0.3344, 0, -0.0044], ["I", "2a", 0.7202, 0, 0.8878], ["I", "4b", 0.4234, 0.2419, 0.4461]], "relaxed_in": "r²SCAN+rVV10", "starting_structure": "a calculated one from the Alexandria database"}, "ground_state": {"method": "r²SCAN+rVV10", "program": "dft", "energy_above_hull_meV_per_atom": 93, "magnetic_order": "none"}, "notes_on_the_results": {"notes": ["By Löwdin's projections, I1's p orbital along the axis of Vzz holds 1.47 electrons, and the two across it 1.91 each on average; I2's p orbital along the axis of Vzz holds 1.53 electrons, and the two across it 1.93 each on average; I3's p orbital along the axis of Vzz holds 1.50 electrons, and the two across it 1.93 each on average. These counts move charge from anions to cations, so they compare only between sites with like neighbours, and to about 0.03 electron. In our tests such counts followed large changes of a gradient, but not always those of about 10%.", "At Rb and Sn, a coarser mesh of k-points may change the gradient by up to a quarter, or by 0.04 × 10²¹ V/m² where it is small.", "The remaining notes are on the crystal's structure and ground state.", "The crystal's relaxation moved far from the starting structure.", "In our runs, under 1% of the halogen-rich crystals that began from a measured structure were metals without moments. So the real crystal may distort, split its valences or take moments, and have a gap, though HSE06 seldom opened one in such a metal's own structure."]}, "run_times": {"this_property": ["r²SCAN+rVV10 single point with electric field gradients, 2 runs (8 atoms): 61 s (480 k-points) and 4.7 min (1,056 k-points) on 16 vCPUs (Intel Xeon).", "r²SCAN+rVV10 single point (8 atoms, 224 k-points): 57 s on 16 vCPUs (Intel Xeon).", "Together these used 1.8 vCPU-hours."]}}